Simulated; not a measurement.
{"formula": "BaFe2Al3", "space_group": "Cmcm", "property": "magnetic moments under pressure", "method": {"name": "r²SCAN, from cells of slightly less and more volume with the shape and atoms relaxed, at 0 K", "program": "dft", "known_error": "In our tests of r²SCAN on three strongly magnetic metals, the net moment's fall with pressure was within 12% of the measured one in two of them, but three times too small in YFe₂, and in 29 crystals whose d ln m/d ln V was 1 or more, another meta-GGA found no magnetic order in half, and typically differed by a factor of two in the rest."}, "notes": ["The remaining notes are on the crystal's structure and ground state.", "r²SCAN puts the magnetic metals Cr, Fe and Co too low in energy beside many of their compounds, so one that has been made can seem unstable, most of all where that element is among its competing phases.", "r²SCAN can give a metal moments that are too large, or that the real one lacks, and can choose the wrong order."], "caution": "Some of these results are doubtful; see the notes after them.", "structure": {"cell": {"a": 10.969, "b": 8.341, "c": 5.117}, "sites": [["Ba", "4c", 0, 0.1502, 0.25], ["Fe", "8e", 0.3022, 0, 0], ["Al", "4c", 0, 0.559, 0.25], ["Al", "8g", 0.2082, 0.7659, 0.25]], "relaxed_in": "r²SCAN", "starting_structure": "a calculated one from the Alexandria database"}, "values": {"log_moment_slope_with_log_volume": 0.85, "hydrostatic_bulk_modulus_GPa": 68.8}, "ground_state": {"method": "r²SCAN", "program": "dft", "energy_above_hull_meV_per_atom": 71, "magnetic_order": "antiferromagnetic"}, "notes_on_the_results": {"notes": ["With 2% less and more volume (steps of 0.02 in ln V), and the shape and atoms relaxed, in the same magnetic order, the pressure changes by +1.43 and −1.32 GPa, which is a bulk modulus of 68.8 GPa. Each 1% of volume changes a by 0.40%, b by 0.36% and c by 0.24%.", "The integral of the spin density's size, which is 1.02 μB per atom, changes by −1.72% when squeezed and by +1.68% when stretched, so d ln m/d ln V is 0.85.", "Its elastic constants didn't settle whether the structure is mechanically stable, and these results are for it with its symmetry kept."]}, "run_times": {"this_property": ["r²SCAN relaxation in a fixed cell, 8 runs (12 atoms, 360 k-points, spin-polarised): from 52 s to 1.8 min (both of those: 3 steps) on 16 vCPUs (Intel Xeon), summing to 9.9 min."]}}